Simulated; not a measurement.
{"formula": "Li2CaSiO4", "space_group": "I-42m", "property": "refractive index and optical absorption", "method": {"name": "r²SCAN by independent particles, moved to HSE06's gap, without excitons, local fields, phonons or spin–orbit coupling", "program": "dft", "known_error": "In our tests on 54 crystals with direct gaps over 1.2 eV, it missed the refractive index measured below the gap by 3% on average, while Abbe numbers were about a quarter too high, and absorption near the edge was often only half the measured."}, "notes": ["The onsets share the error of HSE06's gap. In our tests on 19 crystals other than halides to which it gave over 6 eV, HSE06 missed the measured gap, mostly an edge of absorption, by 0.65 eV on average, and was usually too narrow.", "The remaining notes are on the crystal's structure and ground state.", "The gap in r²SCAN is typically 20 to 30% too narrow, by our tests."], "values": {"refractive_index_at_long_wavelengths": 1.67, "electronic_permittivity": 2.8, "refractive_index_at_589_nm": 1.69, "refractive_index_at_589_nm_by_polarisation": {"across c": 1.68, "along c": 1.7}, "birefringence_at_long_wavelengths": 0.02, "birefringence_at_589_nm": 0.022, "abbe_number": 66, "onset_of_direct_absorption_at_1_per_μm_eV": 7.76, "onset_above_band_gap_eV": 0.54, "onset_of_direct_absorption_at_10_per_μm_eV": 8.22, "direct_absorption_at_589_nm_per_μm": 0, "efficiency_of_an_ideal_solar_cell_0.5_μm_thick_by_direct_absorption_percent": 0.0}, "structure": {"cell": {"a": 5.029, "c": 6.459}, "sites": [["Li", "4d", 0, 0.5, 0.25], ["Ca", "2a", 0, 0, 0], ["Si", "2b", 0, 0, 0.5], ["O", "8i", 0.1905, 0.1905, 0.3571]], "relaxed_in": "r²SCAN", "starting_structure": "a measured one from the Crystallography Open Database"}, "ground_state": {"method": "r²SCAN", "program": "dft", "energy_above_hull_meV_per_atom": 0, "magnetic_order": "none"}, "notes_on_the_results": {"notes": ["Every transition is moved up by 0.99 eV, which makes the least direct gap 7.72 eV, as in HSE06. The band gap in HSE06 is 7.23 eV, and without phonons nothing is absorbed between the two.", "The transition across r²SCAN's least direct gap, at Γ, is allowed: its Kane energy 2|p|²/m is 3.86 eV, as a mean over polarisations (0.00 across c and 12 along c).", "Some polarisation reaches 1 per μm at 7.72 eV, and at 7.97 eV all of them do, a spread of 0.25 eV. By axis, it is first reached at 7.97 eV across c and 7.72 eV along c.", "Up to 15 eV, the mean ε₂, smoothed, has peaks of 4.5 at 9.5 eV and 4.4 at 10.2 eV."]}, "run_times": {"this_property": ["HSE06 single point with band energies (8 atoms, 75 k-points, bands at 4 k-points): 10 s on 16 vCPUs (AMD EPYC).", "r²SCAN single point with independent-particle optics, 2 runs (8 atoms, 192 k-points): 6 s (1 k-point for the optics, 21 empty bands) and 31 s (28 empty bands) on 4 vCPUs (AMD EPYC).", "Together these used 5.1 vCPU-minutes."]}}